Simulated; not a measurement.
{"title": "H• breaking the Ge–Ge back bond of (*Ge)(*Si)(*SiCl)GeCl, on Si₀.₅Ge₀.₅(100)-(2×1), with one Cl on each dimer atom, at site 5", "sort": "a radical's attack on a back bond", "process": "chemical etching, by neutral molecules or atoms in a vacuum, with no ions, light or solvent", "equation": "(*Ge)(*Si)(*SiCl)GeCl + H(g) → (*Si)(*SiCl)GeHCl + *Ge•", "notation": "A star marks an atom that is bound to the rest of the solid, a dot a dangling bond, and (g) one molecule or atom in the gas.", "surface": "Si₀.₅Ge₀.₅(100)-(2×1), with one Cl on each dimer atom.", "molecules": ["H, hydrogen atom"], "series": [{"series": "A radical breaks one of a surface atom's bonds (the surface: Si₀.₅Ge₀.₅(100)-(2×1), with one Cl on each dimer atom; the site: 5; the bond: to *Ge (a back bond); the atom's end groups: Cl; the atom's bonds to the solid: 3; the atom that the radical attacks: the reacting one)", "what_changes": "the etchant", "here": "H"}, {"series": "A radical breaks one of a surface atom's bonds (the etchant: H; the surface: Si₀.₅Ge₀.₅(100)-(2×1), with one Cl on each dimer atom; the site: 5; the atom's end groups: Cl; the atom's bonds to the solid: 3; the atom that the radical attacks: the reacting one; the kind of bond: one to the solid)", "what_changes": "the bond", "here": "to *Ge (a back bond)"}, {"series": "A radical breaks one of a surface atom's bonds (the etchant: H; the atom's end groups: Cl; the atom's bonds to the solid: 3; the atom that the radical attacks: the reacting one; the kind of bond: one to the solid)", "what_changes": "the surface and its site, and where an atom has unlike bonds the one that breaks", "here": "Si₀.₅Ge₀.₅(100)-(2×1), with one Cl on each dimer atom; site 5; (*Ge)(*Si)(*SiCl)GeCl; bond to *Ge (a back bond)"}, {"series": "A radical breaks one of a surface atom's bonds (the etchant: H; the surface: Si₀.₅Ge₀.₅(100)-(2×1), with one Cl on each dimer atom; the site: 5; the atom's end groups at first: Cl; the atom that the radical attacks: the reacting one; the kind of bond: one to the solid; the earlier steps' gas: Cl₂)", "what_changes": "the number of earlier steps on that atom, and where an atom has unlike bonds the one that breaks", "here": "0, (*Ge)(*Si)(*SiCl)GeCl, bond to *Ge (a back bond)"}, {"series": "A radical breaks one of a surface atom's bonds (the etchant: H; the surface: Si₀.₅Ge₀.₅(100)-(2×1), with one X on each dimer atom; the site: atom 54, (*Ge)(*Si)(*SiX)GeX; the bond: to *Ge (a back bond); the atom's end groups: X; the atom's bonds to the solid: 3; the atom that the radical attacks: the reacting one)", "what_changes": "the halogen X", "here": "Cl"}], "method": {"slab": "The slab was cut from the bulk crystal, with 7 atomic layers and an H-capped back. The lowest 2 layers and their H are held. For this record DFT relaxed all but the 32 held atoms of the slab's 80 (Ge₂₈Si₂₈H₁₆Cl₈), in a periodic cell of 11.07 by 11.07 Å at 90° (1.22 nm²) that is 27.5 Å high. The cell's sides and the held atoms' places were set beforehand, with our DFT code, another plane-wave PAW code.", "dft": "Plane-wave PAW DFT in VASP 6.6.1, with a cutoff of 500 eV, a 2×2 mesh of k-points shifted from Γ by 0.5 and 0.5 of a step, Gaussian smearing of 0.01 eV and a dipole correction. Each gas is one molecule in a box, at the same cutoff. The PAW datasets are VASP's Cl_h, Ge_GW, Ge_d, H_GW and Si, whose projectors are applied in real space on slabs. Of an element's two, the one with the d shell as valence is for its atoms in the bonds that the search named, those that leave, those bound to N, O or F before the step, and a gas's. Structures were converged on r²SCAN+rVV10's own forces, to 0.03 eV/Å unless a doubt says otherwise, by our optimiser, in which a learned potential only chooses the next point. Each energy is then a single point from a fresh start, with its total moment held at a whole number. Where a closed shell on a slab had orbitals that polarise easily, or a narrow gap, a start with opposed moments was tried too, and a triplet if that won, if the gap was narrow or, in r²SCAN+rVV10, if one atom had filled and empty levels close together. A molecule with a small gap was tried at other total moments. Other methods began from r²SCAN+rVV10's moments, and on a slab kept an open shell's total. The lowest state is given, and that search can miss a lower one. The values in HSE06-D3(BJ), rev-vdW-DF2 and RPBE are such single points on r²SCAN+rVV10's structures, and not those methods' own minima or saddles. RPBE has no dispersion term, so can put a state that dispersion binds, as it does a large adsorbed molecule, far too high. Short launches in RPBE start each run, seed its spins, and print the charges of r²SCAN+rVV10's orbitals, which they then hold still. Their energies and forces, of which VASP can warn, aren't used. HSE06's exact exchange is on VASP's coarser grid (PRECFOCK = Fast), which by an estimate puts about 1% of such cases off by 0.02 to 0.05 eV, or over 10% of a small value.", "search": "Paths were searched with the potential PET-MAD (PET-MAD-S 1.6, learned from r²SCAN without spin), with D3(BJ) added. From 1 choice of reacting atoms it relaxed 80 poses with the bonds half made, tried to climb from 3 of them to saddles, and drove the bonds from 26 other starts, and found 0 paths. The lowest paths, if any, were then tried in DFT. A lower path, or another reaction altogether, may exist. Any barrier between the gas and the path's start wasn't searched for in DFT. Beside those counts, a second search from 23 new starts, with another learned potential, offered DFT no further path. Paths that begin after some other reaction were refused. That was so for 3 of the first search's tries, so another reaction may come first. The lowest product was also sought by a second search, from new starts. Products with no other broken bond were also sought from every side of the bond. The searches for paths gave DFT none of this step. In a further try DFT led the etchant to the bond along 5 open lines, which PET-MAD had helped to choose. On a line, one of the etchant's atoms was held near points 0.2 Å apart while the rest relaxed roughly, and was then let go. Saddles were sought freely from the humps of any line that ended as asked. Of 5 starts, 3 gave the step's new bonds with no other change, and 2 took the etchant to another atom or bond. On 1 line of the former, the saddle that was found led elsewhere. The path that is given came from that try.", "clusters": "A value “on a cluster” is the slab's in HSE06-D3(BJ), plus the named method's less HSE06-D3(BJ)'s on H16ClGe5Si4, which is cut from each structure around the reacting atoms, with H on its 15 cut bonds. A gas is its own cluster. Those runs are PySCF's, all-electron and scalar-relativistic (X2C), with density fitting and no counterpoise correction. The functionals are in x2c-TZVPPall with added diffuse functions, and the VV10 and rVV10 terms are evaluated on densities that were converged without them. Whatever the cluster leaves out, such as most of a molecule's binding by dispersion, stays the hybrid's. As a test of the cut, the change from r²SCAN+rVV10 to HSE06-D3(BJ) in the reaction energy differs by 0.01 eV between cluster and slab, or 1% of that value. In six steps of deposition, ωB97M-V's values on a cluster lay a mean 0.07 eV (6%) from its values on the whole slab in our DFT code, mostly binding more, and 0.19 eV (25%) for one adsorption.", "zero_point_terms": "They are harmonic, from the vibrations of 9 atoms at and around the reacting bonds, with all the others held. DFT's are from central differences of 0.03 Å, which soften the turning of an X–H, so that a free H₂'s or HF's reads up to about 200i cm⁻¹. "}, "known_errors": ["For five abstractions of H from silanes and germane by H or Br atoms in the gas, whose measured activation energies are 0.03 to 0.22 eV, r²SCAN+rVV10 and HSE06-D3(BJ) gave no barrier, and CCSD(T) on r²SCAN+rVV10's paths was 67% too low, so all missed our mark. The highest step of one atom's removal didn't predict the measured activation energies of eight whole etches of Si and SiO₂, and missed our mark. Three of those, all by halogens or their atoms, had a stage for which no path to a stable product was found, and the other five were off by 0.8 eV on average (about 80%). These checks, and any counts of repeated searches, are from calculations in our DFT code, another code. The quickest 26 of 28 steps that were searched afresh in both codes had the same sort of outcome, though in one a search found only a part of the path. Their r²SCAN+rVV10 barriers and other energies differed by a mean 0.018 eV (under 2%), and by at most 0.05 eV but for two reaction energies (0.13 and 0.28 eV), whose searches probably found different products. The other 2 weren't compared.", "In a random 44 steps with a whole barrier, a harder search from another seed moved that by a mean 0.04 eV (3%), and lowered no highest saddle by over 0.05 eV, but in two it found only a barrier 0.3 or 0.5 eV (5 or 48%) higher. Of eight with a partial or stray path, it lowered one by 1.05 eV (75% of those barriers' mean). Of 11 with no barrier, it gave a saddle in one. ", "Energies are electronic ones, extrapolated to no smearing, with no zero-point, thermal or entropy terms and no spin–orbit coupling. They hold for this slab and coverage, and the slab's size wasn't varied for this case."], "doubts": ["Semilocal DFT spreads an unpaired electron too widely, which usually lowers a radical's barriers, and can remove them.", "The alloy is one random arrangement, with each layer half Ge and every dimer Si–Ge, whereas Ge gathers at a real face."], "reacting_bonds": {"mechanism_searched": "The radical binds to the reacting Ge atom, and the bond parts. An attack on the bond's other atom is another step.", "site_and_mechanism": "directly", "bonds_to_form": ["Ge54–H81"], "bonds_to_break": ["Ge54–Ge46"]}, "outcome": "No barrier was found along this path. DFT followed it to the reacted state. It starts 0.07 eV below the reactants apart, with the gas's nearest atom 3.1 Å from one of the surface's. The etchant was led in along one line, and was let go 2.0 Å from the atom at which it was aimed. From any point to a later one the energy rose by no more than 0.01 eV. A free etchant may well be drawn to another atom first.", "values": [{"quantity": "barrier from the path's start to its end", "definition": "No saddle was found, in r²SCAN+rVV10. The other methods didn't test that.", "eV": {"r²SCAN+rVV10": 0.0}}, {"quantity": "reaction energy", "definition": "The energy of the path's end less that of the reactants apart. It's negative where the step releases energy. The product is the minimum in which this path ends, and may not be the lowest.", "eV": {"r²SCAN+rVV10": -0.89, "HSE06-D3(BJ)": -0.79, "rev-vdW-DF2": -1.02, "RPBE": -0.65, "ωB97M-V on a cluster": -0.89}, "agreement": "The slab's 3 methods with dispersion agree on the sign, and span 0.23 eV, or 26% of r²SCAN+rVV10's value. RPBE, without dispersion, has the same sign as r²SCAN+rVV10.", "zero_point_term_to_add_eV": {"r²SCAN+rVV10": 0.2}}], "notes": ["A separate search over sites and conformers found no product of this equation alone that lies more than 0.05 eV below this path's."], "states": {"about": "All of these are r²SCAN+rVV10's, unless a key names another method. An atom's number is its place in the cell, and a bonded neighbour is any atom within about 1.3 times the sum of the covalent radii, which at a saddle can be a mere contact. Energies count from the surface before the step, with any arriving gas far away. Stiff vibrations are the harmonic ones above 1300 cm⁻¹, of the atoms around the reacting bonds alone. An atom's moment is that within its Voronoi cell. A slab's gap and edges are those of the whole thin slab at its k-points, surface states and underside included, so they aren't the material's own. Those points omit Γ, so they can overstate even the slab's gap, and serve only to compare states. The dipole is the whole cell's, and is positive where its positive end is on top. Bader's charges are left out where their basins were doubtful, and on a slab with covalent bonds between like atoms, where their signs can mislead. Hirshfeld's are on another scale, and are usually several times smaller. ", "in_order": [{"state": "the surface before the step", "is": "a minimum", "lengths_Å": {"Ge54–Ge46": 2.44}, "bonded_neighbours_Å": {"Ge46": "Si53 2.38, Ge54 2.44, Ge38 2.44, Ge33 2.45", "Ge54": "Cl78 2.16, Si43 2.40, Si55 2.47, Ge46 2.44"}, "hirshfeld_charges_e": {"Ge46": -0.01, "Ge54": 0.1}, "gap_eV": {"r²SCAN+rVV10": 1.48, "HSE06-D3(BJ)": 1.89}, "band_edges_from_the_vacuum_eV": {"r²SCAN+rVV10": {"highest_filled": -6.3, "lowest_empty": -4.82}, "HSE06-D3(BJ)": {"highest_filled": -6.61, "lowest_empty": -4.72}}, "dipole_e_Å": -0.9}, {"state": "the arriving gas", "is": "an atom of H", "bonded_neighbours_Å": {"H81": "none"}, "hirshfeld_charges_e": {"H81": 0.0}, "moments_muB": {"molecule": 1.0, "H81": 1.0}}, {"state": "the path's start", "is": "no minimum, but the outer end of the line along which the etchant was led", "energy_eV": -0.07, "lengths_Å": {"Ge54–H81": 4.32, "Ge54–Ge46": 2.44}}, {"state": "the path's end", "is": "a minimum", "energy_eV": -0.89, "lengths_Å": {"Ge54–H81": 1.54, "Ge54–Ge46": 3.37}, "stiff_vibrations_per_cm": [2062], "bonded_neighbours_Å": {"Ge46": "Si53 2.38, Ge38 2.43, Ge33 2.43", "Ge54": "H81 1.54, Cl78 2.18, Si55 2.43, Si43 2.44", "H81": "Ge54 1.54"}, "hirshfeld_charges_e": {"Ge46": 0.01, "Ge54": 0.14, "H81": -0.06}, "moments_muB": {"cell": 1.0, "Ge46": 0.51}, "gap_eV": {"r²SCAN+rVV10": 0.59, "HSE06-D3(BJ)": 0.93}, "dipole_e_Å": -0.87}]}, "structures": {"about": "Positions in Å of the reacting groups and the atoms that hold them, with the vacuum along +z. The minima and saddles are r²SCAN+rVV10's. The slab is periodic in its plane, so two bonded atoms may be printed a cell apart.", "the path's start": "Ge33 2.73 5.49 12.59; Ge38 -0.01 8.32 12.36; Si43 4.10 9.77 13.85; Ge46 1.29 6.96 13.92; Si53 -0.52 6.04 15.15; Ge54 2.25 8.88 15.09; Si55 0.48 10.61 15.08; Cl78 2.75 8.40 17.14; H81 2.72 10.96 18.85", "the path's end": "Ge33 2.72 5.46 12.57; Ge38 0.02 8.32 12.39; Si43 4.07 9.79 13.92; Ge46 1.32 6.94 13.91; Si53 -0.50 6.02 15.15; Ge54 2.43 9.56 15.71; Si55 0.37 10.72 15.13; Cl78 2.41 7.70 16.84; H81 2.93 10.53 16.80"}, "run_times": ["search for the step's paths with the learned potential PET-MAD and D3(BJ), 2 runs (81 atoms): 1,288 to 3,579 s each on 16 vCPUs (AMD EPYC, Intel Xeon).", "starts for a second search with the learned potential PET-MAD and D3(BJ), 2 runs (81 atoms): 88 to 136 s each on 8 vCPUs (AMD EPYC).", "searches for saddles and their ends with a learned potential, and not DFT, 2 runs (81 atoms): 53 to 91 s each on one shared H100.", "search for the lowest product with the learned potential PET-MAD and D3(BJ) (81 atoms): 164 s on 16 vCPUs (AMD EPYC).", "search for open lines to the bond with the learned potential PET-MAD and D3(BJ) (81 atoms): 251 s on 16 vCPUs (AMD EPYC).", "first guesses at the step's saddles with the learned potential PET-MAD and D3(BJ) (81 atoms): 187 s on 16 vCPUs (AMD EPYC).", "relaxations with a learned potential, and not DFT (81 atoms): 19 s on one shared H100.", "checks of the proposed structures with the learned potential PET-MAD and D3(BJ) (81 atoms): 13 s on 8 vCPUs (AMD EPYC).", "search for an intact product with the learned potential PET-MAD and D3(BJ) (81 atoms): 284 s on 16 vCPUs (AMD EPYC).", "single points of a molecule or a capped cluster in HSE06-D3(BJ), ωB97M-V, r²SCAN+rVV10, in a triple-zeta basis, in PySCF, 2 runs (25 to 26 atoms): 329 to 920 s each on 16 vCPUs (AMD EPYC, Intel Xeon).", "single points of a molecule or a capped cluster in HSE06-D3(BJ), ωB97M-V, r²SCAN+rVV10, in a triple-zeta basis, in PySCF (1 atoms): 7 s on 8 vCPUs (Intel Xeon)."]}